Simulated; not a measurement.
{"formula": "AgGaGeO4", "space_group": "I-4", "property": "surface energy and band edges", "of": {"face": "(1 1 2)", "terminations": ["half a plane of O, with AgGaGe at 1.70 Å beneath it as cut", "half a plane of O, with 2 O at 0.48 Å and AgGaGe at 0.89 Å beneath it as cut"]}, "method": {"name": "r²SCAN on a slab, with HSE06 for the band edges that are marked so", "program": "dft", "known_error": "In our tests on ten faces, ionisation energies were on average 0.4 eV off in HSE06 and 0.8 in r²SCAN, and up to 1.1 and 1.7 too low (MgO), and seven faces' affinities 0.3 and 0.4 eV off on average, and up to 0.9 and 1.2; the surface energy is untested."}, "notes": ["The cut parts groups that share a corner in the crystal, and leaves the bridging O on only one of them. Such a face may bond again in a way that wasn't found, and lie much lower.", "The band edges are the crystal's own, and leave out the face's states in the gap, which either side may hold.", "The cut leaves half of one plane on each side, and a face that ends in a whole plane can have very different values.", "The cut breaks 5.2 Ag–O (2.39 Å) and 5.2 Ga–O (1.84 Å) bonds per nm², for the two new faces together.", "The slab's two sides differ, so its energy and stress are their means, and any pair of numbers is in the order of the terminations.", "The slab is bare and stoichiometric. A learned potential (PET-OMat) chose its cut and starting positions, from which r²SCAN relaxed it, with its middle held. A reconstruction may have been missed.", "The remaining notes are on the crystal's structure and ground state.", "r²SCAN puts Cu's and Ag's filled d levels too high, so such a compound's gap is typically 0.8 to 1.5 eV too narrow, and can close."], "caution": "Some of these results are doubtful; see the notes after them.", "values": {"mean_surface_energy_J_per_m2": 1.0, "ionisation_energy_eV": [6.48, 7.31], "electron_affinity_eV": [4.86, 5.69], "ionisation_energy_hse06_eV": [7.35, 8.28], "electron_affinity_hse06_eV": [4.44, 5.36], "filled_surface_states_above_valence_top_eV": 0.4, "mean_tensile_surface_stress_averaged_over_directions_N_per_m": -0.2, "outer_atoms_move_out_from_slab_middle_A": [{"O": -0.91}, {"O": -0.12}]}, "structure": {"cell": {"a": 5.148, "c": 7.786}, "sites": [["Ag", "2a", 0, 0, 0], ["Ga", "2b", 0, 0, 0.5], ["Ge", "2c", 0, 0.5, 0.25], ["O", "8g", 0.1525, 0.2603, 0.3738]], "relaxed_in": "r²SCAN", "starting_structure": "a calculated one from the Alexandria database", "slab": {"atoms": 42, "thickness_A": 16.0, "surface_cell": {"a": 5.33, "b": 7.28, "gamma": 90.0}}}, "ground_state": {"method": "r²SCAN", "program": "dft", "energy_above_hull_meV_per_atom": 67, "magnetic_order": "none"}, "notes_on_the_results": {"notes": ["Relaxing moves O atoms by up to 2.2 Å, so the values are of a face that has rearranged, and may no longer end as it was cut.", "The surface stress isn't converged with thickness: a thinner slab gives 0.1 N/m."]}, "run_times": {"this_property": ["The learned potential PET-OMat, first guess at the structure, which DFT may not use (7 atoms): 13 s on 4 vCPUs (Intel Xeon).", "The learned potential PET-OMat, screening and relaxations of candidate slabs, 4 runs (at most 128 atoms): from 76 s (1 face) to 10 min (14 faces) on 16 vCPUs, summing to 16 min.", "r²SCAN relaxation in a fixed cell, 7 runs (cell with vacuum): from 18 s (28 atoms, 12 k-points, 6 steps) to 1.8 min (56 atoms, 9 k-points, 8 steps) on 16 vCPUs, summing to 5.2 min.", "r²SCAN single point, 9 runs: from 8 s (7 atoms, 112 k-points) to 36 s (28 atoms, 6 k-points, cell with vacuum) on 4 vCPUs, summing to 3.0 min.", "r²SCAN single point, 11 runs: from 15 s (28 atoms, 16 k-points, cell with vacuum) to 1.9 min (42 atoms, 121 k-points, cell with vacuum) on 16 vCPUs, summing to 5.4 min.", "r²SCAN single point with band energies, 3 runs (42 atoms, cell with vacuum): from 38 s (12 k-points, bands at 22 k-points) to 43 s (12 k-points, bands at 29 k-points) on 16 vCPUs (AMD EPYC), summing to 2.0 min.", "r²SCAN single point with band energies, 2 runs (7 atoms, bands at 1 k-point): 5 s (4×4×4 k-mesh) and 6 s (5×5×5 k-mesh) on 4 vCPUs (Intel Xeon).", "HSE06 single point with band energies (7 atoms, 5×5×5 k-mesh, bands at 2 k-points): 15 s on 16 vCPUs (AMD EPYC).", "HSE06 single point, 3 runs (28 atoms, cell with vacuum): from 35 s to 46 s (both of those: 6 k-points) on 16 vCPUs (AMD EPYC), summing to 2.0 min.", "Together these used 8.4 vCPU-hours.", "These runs were for 5 cuts of its faces together."]}}